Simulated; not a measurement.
{"formula": "MnPd4PtP", "space_group": "P4/mmm", "property": "orbital make-up of the electronic states", "method": {"name": "r²SCAN, with Löwdin's projections of the states", "program": "our DFT code", "known_error": "In our tests on 61 crystals, our DFT code and VASP agreed within 0.05 eV on a centre and 1 point on a share nine times in ten, but another choice of orbitals often changes a share by 10 to 60% of itself, and typically moves a centre by 0.1 eV, or by 0.3 for an early metal's d and 0.7 for a metal's p."}, "notes": ["Our DFT code projects the states on free atoms' orbitals, made orthogonal by Löwdin's method, and our own script averages over energy, so counts and shares are approximate.", "A shell's centre is the mean energy of the middle 80% of its filled states, over all its element's atoms, and its marks are the means around their 10% and 90% points. Its count includes its share of the bonds, so a formally empty shell has one too.", "Energies are from the Fermi level, and states are counted down to −12 eV, or −17 for P 3p. A shell may have gaps between its marks, so its centre is a mean and needn't be a level. Weight in a distant band can pull a mark far out, and the centre too.", "Densities of states are of both spins, and are converged to about 5%, except beside narrow peaks and in dips. Those at the Fermi level are averaged over about 0.1 eV, so beside a steep edge they take in its tail.", "The rest of the states lies in shells that aren't named, such as most elements' outer s, or in no orbital, as between the atoms. Most metals' empty p shells aren't projected on, so their neighbours' counts and shares take in part of that weight.", "These states are calculated without spin–orbit coupling, which would split Pt 5d.", "The remaining notes are on the crystal's structure and ground state.", "r²SCAN can give a metal moments that are too large, or that the real one lacks, and can choose the wrong order."], "values": {"filled_shells": {"Mn 3d": {"electrons_per_atom": 5.4, "centre_eV": -2.92, "lower_mark_eV": -4.7, "upper_mark_eV": -1.1}, "Pd 4d": {"electrons_per_atom": 9.2, "centre_eV": -3.2, "lower_mark_eV": -5.4, "upper_mark_eV": -1.2}, "Pt 5d": {"electrons_per_atom": 9.2, "centre_eV": -2.82, "lower_mark_eV": -4.9, "upper_mark_eV": -0.9}, "P 3p": {"electrons_per_atom": 3.4, "centre_eV": -5.37, "lower_mark_eV": -7.0, "upper_mark_eV": -1.2}}, "states_at_the_fermi_level_per_eV_per_atom": 0.26, "mean_states_per_eV_per_atom_in_ranges_from_the_fermi_level": {"−1.5 to 0 eV": 0.89, "−0.3 to 0 eV": 0.3, "0 to 0.3 eV": 0.25, "0 to 1.5 eV": 0.29}, "shares_at_the_fermi_level_percent": {"Pd 4d": 35, "P 3p": 16, "Pt 5d": 10, "Mn 3d": 9, "the rest": 30}, "states_at_the_fermi_level_per_eV_per_atom_of_its_element": {"Mn 3d": 0.17, "Pd 4d": 0.16, "Pt 5d": 0.18, "P 3p": 0.29}}, "structure": {"cell": {"a": 3.897, "c": 6.887}, "sites": [["Mn", "1a", 0, 0, 0], ["Pd", "4i", 0, 0.5, 0.2942], ["Pt", "1c", 0.5, 0.5, 0], ["P", "1d", 0.5, 0.5, 0.5]], "relaxed_in": "r²SCAN", "starting_structure": "a calculated one from the Open Quantum Materials Database"}, "ground_state": {"method": "r²SCAN", "program": "our DFT code", "energy_above_hull_meV_per_atom": 0, "magnetic_order": "ferromagnetic"}, "notes_on_the_results": {"notes": ["Within 1.5 eV of the Fermi level the density of states, per eV and atom and averaged over about 0.1 eV, is highest (1.71) at the lower end of that range. Within 1.5 eV of the Fermi level it is lowest (0.22) at +0.35 eV."]}, "run_times": {"this_property": ["Our DFT code, r²SCAN single point with density of states (7 atoms, 405 k-points, 2,890-point k-mesh for the density of states, spin-polarised): 25 s on 16 vCPUs (AMD EPYC)."]}}